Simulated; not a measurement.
{"formula": "ZnAl5", "space_group": "Amm2", "property": "Bader charges", "method": {"name": "r²SCAN, with Bader's analysis of the density", "program": "our DFT code", "known_error": "In our tests on over 100 crystals, our DFT code's and VASP's mean charges of an element differed by 0.01 e in the median, and by about 0.3 e at most, in perchlorates, where our DFT code's match a calculation with all the electrons."}, "notes": ["Sites are numbered by element in the order of the structure's list, and are given only where an element's atoms differ by 0.05 e or more.", "A Bader charge is not an oxidation state: in a salt it's usually smaller, and in an alloy it also counts how the atoms share the space.", "Our own script averages the atoms' charges, and gives any maximum of the density on a bond between two like atoms of a non-metal or metalloid to those atoms.", "Electrons between the atoms, as in an electride, count as an atom's unless the density has a maximum there."], "caution": "The crystal's structure or ground state is in some doubt; see the notes after the results.", "values": {"mean_charges_e": {"Zn": -0.48, "Al": 0.1}, "charges_of_unlike_sites_e": {"Al1": 0.11, "Al2": 0.1, "Al3": 0.06, "Al4": 0.15, "Al5": 0.05}, "mean_basin_volumes_Å3": {"Zn": 16.9, "Al": 15.6}}, "structure": {"cell": {"a": 4.669, "b": 2.802, "c": 14.521}, "sites": [["Zn", "2a", 0, 0, 0], ["Al", "2a", 0, 0, 0.3336], ["Al", "2a", 0, 0, 0.665], ["Al", "2b", 0.5, 0, 0.221], ["Al", "2b", 0.5, 0, 0.5536], ["Al", "2b", 0.5, 0, 0.8881]], "relaxed_in": "r²SCAN", "starting_structure": "a calculated one from the Alexandria database"}, "ground_state": {"method": "r²SCAN", "program": "our DFT code", "energy_above_hull_meV_per_atom": 60, "magnetic_order": "none"}, "notes_on_the_results": {"notes": ["The remaining notes are on the crystal's structure and ground state.", "Another structure of this formula, one from Alexandria in space group P4/mmm, lies 44 meV per atom below the crystal."]}, "run_times": {"this_property": ["Our DFT code, r²SCAN single point with Bader charges (6 atoms, 972 k-points): 41 s on 4 vCPUs (Intel Xeon)."]}}